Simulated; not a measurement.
{"material": "amorphous Al₄₉Si₃₈B₁₃ oxide", "family": "silicate glasses and oxynitrides", "design": {"base": "Al", "second": "Si", "second_percent": 38, "third": "B", "third_percent": 13, "fourth": null, "fourth_percent": 0, "nitrogen": 0}, "nominal_atomic_percent": {"Al": 18.22, "B": 4.83, "O": 62.83, "Si": 14.13}, "method": "One cell of this glass, which learned potentials quenched from the melt and DFT then relaxed. One cell's values scatter about the glass's. Springs kept the hot anions from pairing. So fast a quench leaves more disorder than a real glass has, and the composition may really crystallise or unmix. VASP then calculated the cells in r²SCAN+rVV10 at one k-point, without spin. A cell counts as relaxed if no force is over 0.15 eV/Å. A learned potential proposes how the ions follow a strain or a field, and directions in which it slides are pinned. That can leave one cell's modulus a fifth too high. The moduli are Voigt's averages, an upper bound. Neighbours are counted within 1.32 times the cation's usual distance to its three nearest anions, and their means are over the cations. The mean bond length averages each kind of bond's median. The formation energy is from the elements' crystals and molecules, whose runs had their own cutoff and k-meshes, with no correction. The electrons' responses are plain r²SCAN's. The spectrum is of independent electrons on a finer mesh, with the empty bands raised by HSE06's shift. Tauc's line is fitted where α is 30,000 to 200,000 per cm, and no gap is given where it ends well below the cells' lowest transitions. The index is at 633 nm, from ε∞ in a finite field, with that spectrum's dispersion.", "check_against_measurements": {"summary": "Against measurements on dense films and bulk glasses of oxides and oxynitrides, this method's mean error, and its root-mean-square error in a change, were: density 1% low and 5% (45 cases); Young's modulus 18% low and 21% (29 cases); index 1% high and 3% (34 cases); dielectric constant κ 3% low and 37% (76 cases); Tauc gap 13% low and 23% (31 cases, and 1 with no value). Over amorphous materials of all sorts, they were 1% high and 2% for 50 bond lengths, and 1% high and 13% for 53 coordination numbers. No formation energy or thermal conductivity was compared.", "properties": {"density": {"bar": "met", "least_change_taken_as_resolved": "12%"}, "Young's modulus": {"bar": "missed, with an error in a change of 21% (23% among films), against a bar of 11% and 64% for predicting no change", "least_change_taken_as_resolved": "26%"}, "refractive index": {"bar": "missed, with an error in a change of 4.1% among films, against a bar of 3.5% and 19% for predicting no change", "least_change_taken_as_resolved": "7%"}, "dielectric constant κ": {"bar": "missed, with an error in a change of 37% (45% among films), against a bar of 15% and 90% for predicting no change", "least_change_taken_as_resolved": "57%"}, "Tauc gap": {"bar": "missed, with an error in a change of 23%, against a bar of 9% and 39% for predicting no change", "least_change_taken_as_resolved": "26%"}, "mean bond length": {"bar": "missed, with an error in a change of 2.7% among films, against a bar of 2% and 22% for predicting no change", "least_change_taken_as_resolved": "4%"}, "mean coordination number": {"bar": "missed, with an error in a change of 13% (15% among films), against a bar of 10% and 69% for predicting no change", "least_change_taken_as_resolved": "17%"}}}, "atoms_in_the_cell": {"Al": 17, "B": 5, "O": 61, "Si": 14}, "density_g_per_cm3": 2.587, "youngs_modulus_gpa": 91.976, "mean_coordination": 4.083, "mean_bond_length_angstrom": 1.691, "formation_energy_ev_per_atom": -2.979, "static_dielectric_constant": 5.498, "refractive_index": 1.56, "tauc_gap_ev": 6.542, "bulk_modulus_gpa": 65.345, "shear_modulus_gpa": 36.343, "electronic_dielectric_constant": 2.405, "hse06_gap_between_levels_at_gamma_ev": 6.19, "failures": [], "structure_from_the_learned_potential": {"cubic_cell_side_angstrom": 10.666, "positions_angstrom": {"Al": [[4.007, 4.514, 0.243], [0.373, 8.287, 10.562], [0.025, 7.337, 2.315], [4.537, 2.519, 8.193], [4.204, 6.034, 3.238], [4.749, 7.112, 9.142], [1.449, 5.615, 4.587], [2.807, 1.766, 5.52], [9.609, 8.601, 7.525], [2.826, 3.331, 3.189], [3.169, 7.104, 0.964], [4.042, 1.847, 0.725], [9.417, 6.023, 0.414], [8.724, 10.223, 3.483], [6.495, 6.432, 4.807], [0.768, 10.361, 8.724], [8.407, 3.211, 9.609]], "B": [[7.291, 7.564, 7.406], [1.747, 0.134, 0.737], [7.702, 9.934, 6.123], [8.839, 5.55, 7.803], [4.901, 8.284, 2.885]], "O": [[3.404, 0.165, 5.559], [2.386, 5.586, 6.002], [10.12, 5.498, 2.027], [1.413, 4.056, 8.684], [10.595, 8.641, 8.935], [2.611, 5.543, 10.409], [6.574, 7.31, 8.766], [9.974, 10.51, 7.564], [0.27, 2.85, 2.16], [5.204, 3.539, 6.897], [1.775, 2.024, 3.961], [8.666, 6.905, 7.759], [1.446, 7.571, 1.181], [7.594, 0.006, 2.277], [1.23, 9.716, 4.922], [3.627, 7.735, 2.714], [2.631, 5.068, 3.409], [9.913, 8.78, 3.352], [3.364, 3.261, 1.554], [7.025, 2.383, 10.2], [0.875, 7.149, 3.923], [1.161, 0.372, 1.963], [7.951, 0.198, 9.132], [0.023, 6.034, 9.879], [8.46, 3.461, 2.785], [7.817, 9.572, 4.856], [10.227, 8.042, 6.016], [5.696, 7.331, 3.523], [3.966, 7.954, 10.369], [8.817, 3.129, 5.428], [2.91, 0.628, 0.354], [4.246, 6.633, 7.609], [4.192, 2.99, 9.915], [2.907, 2.29, 7.307], [5.264, 9.467, 2.428], [6.439, 3.122, 4.516], [2.896, 8.117, 6.009], [1.034, 9.978, 10.535], [5.355, 5.438, 9.803], [3.851, 2.962, 4.684], [9.909, 0.848, 3.704], [9.025, 2.367, 8.218], [5.051, 5.27, 4.704], [6.025, 10.555, 0.123], [6.635, 7.048, 6.36], [1.748, 6.727, 8.191], [5.485, 1.108, 8.49], [1.989, 9.951, 7.578], [9.333, 3.933, 0.285], [0.957, 1.456, 8.966], [7.91, 4.869, 8.691], [5.216, 1.394, 1.942], [4.348, 5.713, 1.523], [9.676, 7.746, 0.895], [0.154, 4.516, 4.72], [7.793, 8.947, 7.205], [7.803, 5.395, 4.408], [9.779, 4.877, 7.155], [0.588, 2.709, 6.562], [7.693, 6.063, 0.288], [7.764, 0.571, 6.532]], "Si": [[5.175, 3.723, 5.318], [2.421, 9.669, 6.083], [0.216, 8.5, 4.666], [8.707, 0.83, 7.845], [10.169, 3.786, 5.981], [6.58, 0.894, 9.653], [0.524, 1.432, 2.985], [9.722, 3.879, 1.891], [2.821, 6.786, 6.954], [1.435, 5.56, 9.268], [6.889, 5.901, 9.624], [7.892, 3.796, 4.269], [6.084, 0.049, 1.754], [1.404, 2.604, 7.995]]}}, "structure_relaxed_by_dft": {"cubic_cell_side_angstrom": 10.65, "positions_angstrom": {"Al": [[3.994, 4.517, 0.249], [0.354, 8.287, 10.557], [0.017, 7.315, 2.312], [4.536, 2.518, 8.182], [4.194, 6.039, 3.241], [4.747, 7.115, 9.139], [1.45, 5.601, 4.581], [2.792, 1.773, 5.516], [9.592, 8.586, 7.51], [2.825, 3.329, 3.19], [3.157, 7.106, 0.967], [4.044, 1.861, 0.721], [9.397, 6.003, 0.415], [8.716, 10.202, 3.47], [6.492, 6.434, 4.795], [0.765, 10.339, 8.709], [8.393, 3.208, 9.587]], "B": [[7.283, 7.548, 7.399], [1.752, 0.134, 0.741], [7.689, 9.918, 6.103], [8.839, 5.542, 7.797], [4.88, 8.299, 2.893]], "O": [[3.403, 0.174, 5.537], [2.394, 5.563, 5.993], [10.107, 5.483, 2.027], [1.413, 4.049, 8.669], [10.565, 8.632, 8.927], [2.599, 5.547, 10.394], [6.569, 7.297, 8.771], [9.964, 10.496, 7.535], [0.278, 2.836, 2.152], [5.207, 3.542, 6.897], [1.773, 2.022, 3.959], [8.664, 6.896, 7.755], [1.432, 7.555, 1.174], [7.595, 0.004, 2.258], [1.234, 9.7, 4.9], [3.607, 7.738, 2.712], [2.63, 5.067, 3.4], [9.901, 8.765, 3.337], [3.36, 3.268, 1.554], [7.015, 2.375, 10.181], [0.873, 7.129, 3.917], [1.154, 0.358, 1.966], [7.949, 0.197, 9.114], [10.65, 6.016, 9.847], [8.445, 3.444, 2.775], [7.809, 9.545, 4.839], [10.22, 8.025, 6.008], [5.675, 7.344, 3.535], [3.959, 7.96, 10.359], [8.802, 3.115, 5.422], [2.918, 0.633, 0.369], [4.242, 6.619, 7.61], [4.187, 2.997, 9.897], [2.913, 2.281, 7.305], [5.243, 9.484, 2.443], [6.422, 3.111, 4.504], [2.902, 8.1, 5.99], [1.041, 9.959, 10.519], [5.335, 5.429, 9.796], [3.838, 2.969, 4.684], [9.894, 0.842, 3.714], [9.014, 2.372, 8.196], [5.047, 5.271, 4.695], [6.017, 10.529, 0.121], [6.627, 7.017, 6.361], [1.734, 6.717, 8.165], [5.47, 1.095, 8.473], [1.982, 9.937, 7.554], [9.318, 3.921, 0.281], [0.949, 1.447, 8.962], [7.897, 4.86, 8.681], [5.225, 1.418, 1.931], [4.34, 5.721, 1.522], [9.645, 7.727, 0.895], [0.163, 4.493, 4.706], [7.777, 8.934, 7.197], [7.793, 5.385, 4.395], [9.775, 4.864, 7.144], [0.601, 2.692, 6.548], [7.671, 6.032, 0.307], [7.745, 0.573, 6.513]], "Si": [[5.166, 3.724, 5.314], [2.426, 9.655, 6.06], [0.218, 8.482, 4.653], [8.698, 0.834, 7.819], [10.157, 3.771, 5.973], [6.57, 0.885, 9.633], [0.527, 1.423, 2.99], [9.712, 3.863, 1.886], [2.823, 6.771, 6.94], [1.423, 5.554, 9.251], [6.873, 5.881, 9.622], [7.877, 3.782, 4.259], [6.078, 0.059, 1.751], [1.41, 2.593, 7.989]]}}, "run_times": ["melt and quench on the learned potential PET-MAD-S 1.6 (with VASP's single points, to correct its pressure), 6 runs (97 to 102 atoms): 4,833 to 13,224 s each on 4 vCPUs (AMD EPYC).", "r²SCAN+rVV10 relaxation in VASP, 6 runs (97 to 102 atoms): 155 to 646 s each on 16 vCPUs (AMD EPYC, Intel Xeon).", "r²SCAN response to a field in VASP, 4 runs (97 to 102 atoms): 628 to 1,038 s each on 16 vCPUs (AMD EPYC, Intel Xeon).", "r²SCAN+rVV10 force constants in VASP, 4 runs (97 to 102 atoms): 348 to 468 s each on 16 vCPUs (AMD EPYC, Intel Xeon).", "r²SCAN+rVV10 elastic constants in VASP, 6 runs (97 to 102 atoms): 495 to 931 s each on 16 vCPUs (AMD EPYC, Intel Xeon).", "HSE06 levels in VASP, 4 runs (97 to 102 atoms): 88 to 192 s each on 16 vCPUs (AMD EPYC, Intel Xeon).", "r²SCAN optical spectrum in VASP, 4 runs (97 to 102 atoms): 390 to 813 s each on 16 vCPUs (AMD EPYC).", "r²SCAN response to a field in VASP (again, by damped steps, as the Born charges had missed their sum rule) (102 atoms): 2,308 s on 16 vCPUs (AMD EPYC)."]}